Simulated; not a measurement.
{"series": "Capture at the levels of Ge_Si–Mg_Si in 4H-SiC", "what_changes": "the charge", "about": "These values are gathered from the members' own records, and the series may have further members that aren't given here. A pair of members is compared in the methods that have both. The methods disagree on it if two put it in opposite orders, each by more than any stated margin, and it's otherwise too close to tell if one is within that margin. Signs are counted likewise. A percentage is null where the mean size is within the margin. Agreement between methods doesn't show that they're right.", "quantities": [{"quantity": "the level above the valence band, in eV", "methods_and_checks": ["DFT, in supercells of 120 to 224 sites, with the screened hybrid HSE06, r²SCAN with 1/ε∞ of exact exchange (DD-r²SCAN), the middle-range hybrid HISS and plain r²SCAN. Each has its own band edges and its own curves, along the line between the two charges' minima. A small v is a vacancy. HSE06's levels passed their lab check, missing 55 measured ones, mostly in Si, Ge and GaN, by 0.13 eV on average (10% of the gap), while HISS's and r²SCAN's failed it. HSE06's differences within a host missed by 0.14 eV, nearly their own mean size, its only three in oxides were about 0.4 eV too shallow, and no gate oxide or silicon nitride was checked."], "members": [{"member": "(+1/0)", "note": "It lies on the hexagonal site of Si and the quasi-cubic site of Si. Its own record has further notes.", "HSE06": 0.34, "DD-r²SCAN": 0.47, "HISS": 0.54, "r²SCAN": 0.05}, {"member": "(0/-1)", "note": "It lies on the hexagonal site of Si and the quasi-cubic site of Si. Its own record has further notes.", "HSE06": 0.68, "DD-r²SCAN": 0.83, "HISS": 0.9, "r²SCAN": 0.44}, {"member": "(-1/-2)", "note": "It lies on the hexagonal site of Si and the quasi-cubic site of Si. Its own record has further notes.", "HSE06": 1.21, "DD-r²SCAN": 1.37, "HISS": 1.48, "r²SCAN": 0.93}], "agreement": {"margin": 0.03, "all methods": {"on_each_member's_sign": {"agree": 3, "disagree": 0}, "on_each_pair's_order": {"agree": 3, "disagree": 0}}, "DD-r²SCAN against HSE06": {"on_each_member's_sign": {"agree": 3, "disagree": 0}, "on_each_pair's_order": {"agree": 3, "disagree": 0}, "mean_difference": 0.147, "mean_absolute_difference_as_percent_of_the_mean_size": 19.7, "mean_absolute_difference_in_changes_between_members_as_percent_of_their_mean_size": 3.4}, "HISS against HSE06": {"on_each_member's_sign": {"agree": 3, "disagree": 0}, "on_each_pair's_order": {"agree": 3, "disagree": 0}, "mean_absolute_difference_as_percent_of_the_mean_size": 30.9, "mean_absolute_difference_in_changes_between_members_as_percent_of_their_mean_size": 8.0}, "r²SCAN against HSE06": {"on_each_member's_sign": {"agree": 3, "disagree": 0}, "on_each_pair's_order": {"agree": 3, "disagree": 0}, "mean_difference": -0.27, "mean_absolute_difference_as_percent_of_the_mean_size": 36.3, "mean_absolute_difference_in_changes_between_members_as_percent_of_their_mean_size": 5.7}}}, {"quantity": "the mean of the two charges' relaxation energies, in eV", "methods_and_checks": ["DFT, in supercells of 120 to 224 sites, with the screened hybrid HSE06, r²SCAN with 1/ε∞ of exact exchange (DD-r²SCAN), the middle-range hybrid HISS and plain r²SCAN. Each has its own band edges and its own curves, along the line between the two charges' minima. A small v is a vacancy. These missed their lab check: 20 in HSE06, mostly in GaN, were too large by 0.17 eV on average (53% of their mean), as an offset and not a factor, though changes within a host were good to 28%."], "members": [{"member": "(+1/0)", "note": "It lies on the hexagonal site of Si and the quasi-cubic site of Si. Its own record has further notes.", "HSE06": 0.3, "DD-r²SCAN": 0.32, "HISS": 0.41}, {"member": "(0/-1)", "note": "It lies on the hexagonal site of Si and the quasi-cubic site of Si. Its own record has further notes.", "HSE06": 0.31, "DD-r²SCAN": 0.33, "HISS": 0.43, "r²SCAN": 0.2}, {"member": "(-1/-2)", "note": "It lies on the hexagonal site of Si and the quasi-cubic site of Si. Its own record has further notes.", "HSE06": 0.36, "DD-r²SCAN": 0.39, "HISS": 0.47, "r²SCAN": 0.27}]}, {"quantity": "the classical barrier to capturing a hole, in eV, where the level is in the gap and the curves give one under 2.5", "methods_and_checks": ["DFT, in supercells of 120 to 224 sites, with the screened hybrid HSE06, r²SCAN with 1/ε∞ of exact exchange (DD-r²SCAN), the middle-range hybrid HISS and plain r²SCAN. Each has its own band edges and its own curves, along the line between the two charges' minima. A small v is a vacancy. These missed their lab check: half of 16 in HSE06 were 0.12 to 2.3 eV where the measured activation energy is under 0.09, so a high one doesn't show that the real capture is slow."], "members": [{"member": "(+1/0)", "note": "It lies on the hexagonal site of Si and the quasi-cubic site of Si. Its own record has further notes.", "HSE06": 0.0, "DD-r²SCAN": 0.03, "HISS": 0.02, "r²SCAN": 0.03}, {"member": "(0/-1)", "note": "It lies on the hexagonal site of Si and the quasi-cubic site of Si. Its own record has further notes. HSE06's, DD-r²SCAN's and HISS's rest on an extended curve."}, {"member": "(-1/-2)", "note": "It lies on the hexagonal site of Si and the quasi-cubic site of Si. Its own record has further notes. HSE06's, DD-r²SCAN's, HISS's and r²SCAN's rest on an extended curve."}]}]}